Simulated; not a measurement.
{"formula": "ScOI", "space_group": "C2/m", "property": "refractive index and optical absorption", "method": {"name": "r²SCAN+rVV10 by independent particles, moved to HSE06's gap, without excitons, local fields, phonons or spin–orbit coupling", "program": "dft", "known_error": "In our tests on 54 crystals with direct gaps over 1.2 eV, it missed the refractive index measured below the gap by 3% on average, while Abbe numbers were about a quarter too high, and absorption near the edge was often only half the measured."}, "notes": ["Local fields would lower the index and the absorption most for light polarised perpendicular to its layers. In our tests on four layered semiconductors, that index less the one within the layers was 0.2 to 0.6 too high, so a large birefringence may be half the real one, and a small one many times too small or of the wrong sign. If p, d or f levels of I form a band edge, spin–orbit coupling mixes them, which can brighten a weak or forbidden transition, though not one that parity forbids, and can shrink the spread between polarisations.", "The onsets share the error of HSE06's gap. In our tests on 150 semiconductors to which it gave 1 to 4 eV, HSE06 missed the measured gap by 0.3 eV on average, and was up to about 1 eV too narrow in ionic ones.", "The remaining notes are on the crystal's structure and ground state.", "The gap in r²SCAN+rVV10 is typically 20 to 30% too narrow, by our tests.", "With spin–orbit coupling a gap in r²SCAN+rVV10 is usually too narrow, so it needn't be nearer the real one than the gap without."], "caution": "Some of these results are doubtful; see the notes after them.", "values": {"refractive_index_at_long_wavelengths": 2.16, "electronic_permittivity": 4.68, "refractive_index_at_589_nm": 2.24, "refractive_index_at_589_nm_by_polarisation": {"perpendicular to the bc plane": 2.21, "along b": 2.21, "along c": 2.31}, "birefringence_at_long_wavelengths": 0.091, "birefringence_at_589_nm": 0.108, "abbe_number": 20, "onset_of_direct_absorption_at_1_per_μm_eV": 3.92, "onset_above_band_gap_eV": 0.83, "onset_of_direct_absorption_at_10_per_μm_eV": 4.42, "direct_absorption_at_589_nm_per_μm": 0, "efficiency_of_an_ideal_solar_cell_0.5_μm_thick_by_direct_absorption_percent": 0.3}, "structure": {"cell": {"a": 19.325, "b": 3.853, "c": 7.195, "beta": 93.51}, "sites": [["Sc", "4i", 0.1998, 0, 0.1174], ["Sc", "4i", 0.2012, 0, 0.616], ["O", "4i", 0.2553, 0, 0.372], ["O", "4i", 0.2555, 0, 0.8799], ["I", "4i", 0.0834, 0, 0.8436], ["I", "4i", 0.3978, 0, 0.6489]], "relaxed_in": "r²SCAN+rVV10", "starting_structure": "a calculated one from the Materials Project"}, "ground_state": {"method": "r²SCAN+rVV10", "program": "dft", "energy_above_hull_meV_per_atom": 0, "magnetic_order": "none"}, "notes_on_the_results": {"notes": ["Every transition is moved up by 0.89 eV, which makes the least direct gap 3.32 eV, as in HSE06. The band gap in HSE06 is 3.09 eV, and without phonons nothing is absorbed between the two.", "The transition across r²SCAN+rVV10's least direct gap, at Γ, is forbidden or nearly so: its Kane energy 2|p|²/m is under 0.01 eV. The first transition at that point whose mean Kane energy is 1 eV or more lies 1.39 eV higher.", "Direct absorption that is under 1 per μm, but can still matter in a thick piece, begins at the least direct gap of 3.32 eV.", "Some polarisation reaches 1 per μm at 3.89 eV, and at 4.06 eV all of them do, a spread of 0.17 eV. The first polarisation lies along b and the last at 18° from a, 90° apart.", "Up to 10 eV, the mean ε₂, smoothed, has peaks of 6.2 at 5.6 eV and 7.3 at 9.3 eV.", "Sunlight (AM1.5G) offers 1.4 mA/cm² above the band gap of 3.09 eV, of which a film 500 nm thick on a mirror, with no reflection at its front, absorbs 0.1 by direct transitions. With only the radiative loss of a perfect absorber with that gap, a film's efficiency would be 0.3%.", "Spin–orbit coupling, which is left out, narrows the least direct gap by 0.17 eV, and may move the onsets by as much.", "The remaining notes are on the crystal's structure and ground state.", "Learned potentials relaxed some other structures of this formula and put them higher, and DFT didn't calculate them, so one may still be lower."]}, "run_times": {"this_property": ["HSE06 single point with band energies (12 atoms, 36 k-points, bands at 5 k-points): 36 s on 16 vCPUs (AMD EPYC).", "r²SCAN+rVV10 single point with independent-particle optics, 2 runs (12 atoms, 60 k-points): 36 s (1 k-point for the optics, 41 empty bands) and 17 min (71 empty bands) on 4 vCPUs (AMD EPYC).", "Together these used 80 vCPU-minutes."]}}